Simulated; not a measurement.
{"subject": "A step of wet etching: the Ge–O bond of Ge(GeH₃)(OH)₂–OGeH₃, attacked in water by OH⁻, with 3 further water molecules", "context": "The cluster is a free molecule that stands for one site of germanium's native oxide, with no lattice to hold it. The etchant is met in TMAH, KOH and ammonia baths. Clusters and etchants are crossed systematically, so this needn't be a workable etch, and one step's rate isn't a film's etch rate.", "cluster_smiles": "[OH][Ge:1]([OH])([GeH3])[O:2][GeH3]", "etchant_smiles": "[OH-:3]", "numbered_atoms": "1 is the centre, 2 leaves it, and 3 or an atom like it attacks. Protons on N, O, S and halogens are free to move, so the names are of the starting forms.", "total_charge": -1, "method": {"search": "A learned potential (OrbMol-v2), with a correction for the solvent that we fitted to DFT, searched at random for the complexes, intermediates and saddles, with protons passing directly or by way of the other molecules. It kept only paths on which the named etchant breaks the named bond, though a water may bind the centre too, and which leave the cluster's other bonds whole. So an attack by another of the molecules, on another bond or on a capping group may be faster. Most of that search ran on a quicker network that we taught to copy the potential, which then refined the lowest. All structures are closed shells, so no path by way of radicals, or of the solid's own electrons and holes, was searched.", "structures_and_vibrations": "B3LYP-D4 in PySCF, in a C-PCM continuum of water with SMD's radii (but at least 2 Å for metals), then converged the lowest candidates, followed each saddle downhill to both its ends by relaxations in short steps, and gave the vibrations, by differences of its forces. Its basis is def2-SVP on H to F, and def2-TZVP on heavier atoms without the main groups' f functions, with diffuse functions on N, chalcogens and halogens. Every structure, vibration and energy here is from DFT or beyond. ", "energies": "Final energies are single points by PySCF, in the def2-TZVPD basis with density fitting, in SMD's continuum of water at 25 °C, with SMD18's radii for Br and I and at least 2 Å for each metal. Elements past Kr have def2's scalar-relativistic core potentials, and there is no other relativity, no spin–orbit coupling and no counterpoise correction. The second continuum is C-PCM, with 1.2 times the van der Waals radii (1.32 Å for H, and at least 2.4 Å for metals) and no surface tensions. The values in a vacuum are on the same structures. There most ions with two or more negative charges don't bind their last electrons, which only the basis holds in. CCSD(T) is a composite estimate of its basis limit in a vacuum, with ωB97M-V's solvation energy added: Hartree–Fock in quadruple zeta, MP2's correlation extrapolated from triple and quadruple zeta (both by PySCF), and Psi4's DLPNO-CCSD(T) less its local MP2 in triple zeta, with its normal cut-offs, but for a tight one on pairs and looser ones on triples. The bases are jun-cc-pV(n+d)Z for H, B to F and Al to Cl, cc-pwCVnZ for the d block, and aug-cc-pwCVnZ less its highest diffuse shell for the heavier p block, with core potentials from Cu on. The d block's outer cores and the heavier p block's d shells are correlated, and other cores are frozen. On 14 small reactions of ours, the local approximation was 0.014 eV (0.6% of their mean size) from canonical CCSD(T) on average, and at most 0.04 eV (3%), and bound every complex a little too weakly.", "charges_and_bond_orders": "Charges, Wiberg's bond orders (both in intrinsic atomic orbitals) and frontier levels are ωB97M-V's in SMD. Atoms are numbered by their lines in that point's own structure, and angles are in degrees.", "free_energies": "A free energy adds to each method's energy the zero-point and thermal terms of a rigid rotor and harmonic oscillator, with Grimme's free-rotor entropy for soft modes, at 1 mol/L. Each state is the lowest arrangement that was found for it, with no symmetry number or entropy of conformers, so values are for one bond. Changes of conformer and of hydrogen bonds, the moves of protons away from an intermediate's centre or within the reactants' and products' complexes, and a metal's uptake of water are all taken to be fast.", "barriers_and_rates": "The barrier is the largest rise in free energy along the path, from the separate reactants, their complex, or any intermediate that is reached before that rise's top. B3LYP-D4, with estimated thermal terms, judges which minima off the path are so reached. But where such a minimum seemed deep enough to raise the barrier, and its way in lay within about 30 kJ/mol of that top, ωB97M-V at 25 °C settles it for all methods. Every method's barrier is along the path that is lowest by ωB97M-V, which needn't be its own lowest. Rates are Eyring's, with no tunnelling or recrossing. The continuum is that of pure water at 25 °C at every temperature, which is a rough stand-in for a hot or concentrated bath, and its own entropy is counted in the energy. Bringing molecules together costs a gas's entropy here, so a barrier from the separate reactants probably grows too fast with temperature, by roughly 15 kJ/mol in 100 K, and these rates give no reliable activation energy."}, "known_errors": "These calculations missed their check against measurements, in every method. On 31 measured rates of molecules in water, ωB97M-V's barriers are 13 kJ/mol (17%) off on average, which is over a hundredfold in rate. It orders 49 of 53 clearly different pairs of molecules' rates rightly, but its differences are about as far off as the measured ones are large. Against 19 etch rates of Si, Ge and their compounds, each taken as one site's barrier, it's 27 kJ/mol (30%) off, and orders only 16 of 21 clear pairs rightly, so it doesn't predict selectivities. Its 22 activation energies are 30 kJ/mol (51%) too low on average. No molecule tested an oxidation, fluoride's attack on Si, or any bond of Si or Ge but Si–O, and nothing tested HfO₂, ZrO₂, a low-k film or any III–V compound but AlN. Water's own path also runs in such a bath, so a barrier above water's doesn't mean that this etchant slows the step. In our own tests, three new searches in place of the one, with an earlier and less thorough way of following them up, moved 102 barriers by 4 kJ/mol (6%) on average, 13 of them by over 10, and by at most 26. Converging and vibrating the structures again in a triple-zeta basis on every atom moved 21 smaller cases' barriers by 1.2 kJ/mol (1.4%) on average, and by at most 4. The forces leave out the grid's response. Adding it, on a finer grid, moved 34 structures' free energies by 0.3 kJ/mol on average (0.4% of a typical barrier), and by at most 3.", "separate_reactants": {"about": "The zero of every level is the cluster alone at 1 mol/L, and the etchant together with its waters at 1 mol/L, each in the continuum.", "cluster": {"centre": "Ge2", "centre's_charge": 1.36, "centre's_neighbours": [{"atoms": "Ge2–O5", "group": "O(Ge), which leaves", "length_ang": 1.791, "bond_order": 0.76, "charge": -0.95, "hydrogen_bonds_accepted": 0}, {"atoms": "Ge2–O1", "group": "OH", "length_ang": 1.803, "bond_order": 0.75, "charge": -0.88, "hydrogen_bonds_accepted": 0, "angle_from_the_leaving_atom": 104}, {"atoms": "Ge2–O3", "group": "OH", "length_ang": 1.807, "bond_order": 0.74, "charge": -0.89, "hydrogen_bonds_accepted": 0, "angle_from_the_leaving_atom": 107}, {"atoms": "Ge2–Ge4", "group": "GeH₃", "length_ang": 2.442, "bond_order": 0.89, "charge": 0.25, "angle_from_the_leaving_atom": 115}], "highest_filled_eV": -9.857, "lowest_empty_eV": 0.754}, "etchant_with_its_waters": {"molecules": "OH⁻ + 3 H₂O", "highest_filled_eV": -9.85}}, "mechanism": "associative: the centre takes a new group, and the bond breaks afterwards", "lowest_path_found": [{"point": "the reactants' complex", "molecules": "Ge₃H₇O₃⁻ + 4 H₂O", "free_energy_at_25_C_kJ_per_mol": {"ωB97M-V": 11.6, "PBE0-D3(BJ)": 9.8, "r²SCAN-D4": 2.1, "LC-ωPBE-D3(BJ)": 17.6, "ωB97M-V in C-PCM": 0.8}, "energy_without_thermal_terms_by_ωB97M-V_kJ_per_mol": -70.5, "centre": "Ge2", "centre's_charge": 1.29, "centre's_neighbours": [{"atoms": "Ge2–O5", "group": "O(Ge), which leaves", "length_ang": 1.834, "bond_order": 0.67, "charge": -0.93, "hydrogen_bonds_accepted": 1}, {"atoms": "Ge2–O1", "group": "O", "length_ang": 1.739, "bond_order": 0.98, "charge": -1.03, "hydrogen_bonds_accepted": 2, "angle_from_the_leaving_atom": 106}, {"atoms": "Ge2–O3", "group": "OH", "length_ang": 1.824, "bond_order": 0.72, "charge": -0.92, "hydrogen_bonds_accepted": 0, "angle_from_the_leaving_atom": 104}, {"atoms": "Ge2–Ge4", "group": "GeH₃", "length_ang": 2.44, "bond_order": 0.9, "charge": 0.23, "angle_from_the_leaving_atom": 111}]}, {"point": "saddle 1", "what": "Between the two ends of its descents, Ge2–O7 forms.", "unstable_mode_per_cm": "90i", "that_mode_mostly_changes": ["Ge2–O7"], "free_energy_at_25_C_kJ_per_mol": {"ωB97M-V": 32.8, "PBE0-D3(BJ)": 36.6, "r²SCAN-D4": 27.2, "LC-ωPBE-D3(BJ)": 40.1, "ωB97M-V in C-PCM": 17.1}, "energy_without_thermal_terms_by_ωB97M-V_kJ_per_mol": -46.5, "centre": "Ge2", "centre's_charge": 1.32, "centre's_neighbours": [{"atoms": "Ge2–O5", "group": "O(Ge), which leaves", "length_ang": 1.824, "bond_order": 0.69, "charge": -0.97, "hydrogen_bonds_accepted": 0}, {"atoms": "Ge2–O1", "group": "OH", "length_ang": 1.809, "bond_order": 0.74, "charge": -0.89, "hydrogen_bonds_accepted": 0, "angle_from_the_leaving_atom": 95}, {"atoms": "Ge2–O3", "group": "OH", "length_ang": 1.818, "bond_order": 0.71, "charge": -0.86, "hydrogen_bonds_accepted": 1, "angle_from_the_leaving_atom": 99}, {"atoms": "Ge2–Ge4", "group": "GeH₃", "length_ang": 2.429, "bond_order": 0.9, "charge": 0.25, "angle_from_the_leaving_atom": 108}, {"atoms": "Ge2–O7", "group": "OH", "length_ang": 2.557, "bond_order": 0.16, "charge": -0.91, "hydrogen_bonds_accepted": 2, "angle_from_the_leaving_atom": 169}]}, {"point": "intermediate 1", "what": "an adduct", "molecules": "Ge₃H₉O₄⁻ + 3 H₂O", "free_energy_at_25_C_kJ_per_mol": {"ωB97M-V": 11.1, "PBE0-D3(BJ)": 20.4, "r²SCAN-D4": 9.3, "LC-ωPBE-D3(BJ)": 19.1, "ωB97M-V in C-PCM": 5.3}, "energy_without_thermal_terms_by_ωB97M-V_kJ_per_mol": -70.6, "centre": "Ge2", "centre's_charge": 1.34, "centre's_neighbours": [{"atoms": "Ge2–O5", "group": "O(Ge), which leaves", "length_ang": 1.975, "bond_order": 0.49, "charge": -0.92, "hydrogen_bonds_accepted": 2}, {"atoms": "Ge2–O1", "group": "OH", "length_ang": 1.93, "bond_order": 0.55, "charge": -0.96, "hydrogen_bonds_accepted": 0, "angle_from_the_leaving_atom": 171}, {"atoms": "Ge2–O3", "group": "OH", "length_ang": 1.847, "bond_order": 0.66, "charge": -0.85, "hydrogen_bonds_accepted": 1, "angle_from_the_leaving_atom": 86}, {"atoms": "Ge2–Ge4", "group": "GeH₃", "length_ang": 2.444, "bond_order": 0.88, "charge": 0.19, "angle_from_the_leaving_atom": 94}, {"atoms": "Ge2–O7", "group": "OH", "length_ang": 1.838, "bond_order": 0.69, "charge": -0.9, "hydrogen_bonds_accepted": 0, "angle_from_the_leaving_atom": 90}]}, {"point": "saddle 2", "what": "Between the two ends of its descents, Ge2–O5 breaks.", "unstable_mode_per_cm": "85i", "that_mode_mostly_changes": ["Ge2–O5"], "free_energy_at_25_C_kJ_per_mol": {"ωB97M-V": 30.9, "PBE0-D3(BJ)": 34.1, "r²SCAN-D4": 24.0, "LC-ωPBE-D3(BJ)": 37.5, "ωB97M-V in C-PCM": 18.0}, "energy_without_thermal_terms_by_ωB97M-V_kJ_per_mol": -52.1, "centre": "Ge2", "centre's_charge": 1.33, "centre's_neighbours": [{"atoms": "Ge2–O5", "group": "O(Ge), which leaves", "length_ang": 2.453, "bond_order": 0.2, "charge": -0.96, "hydrogen_bonds_accepted": 2}, {"atoms": "Ge2–O1", "group": "OH", "length_ang": 1.819, "bond_order": 0.71, "charge": -0.87, "hydrogen_bonds_accepted": 1, "angle_from_the_leaving_atom": 84}, {"atoms": "Ge2–O3", "group": "OH", "length_ang": 1.85, "bond_order": 0.66, "charge": -0.92, "hydrogen_bonds_accepted": 0, "angle_from_the_leaving_atom": 168}, {"atoms": "Ge2–Ge4", "group": "GeH₃", "length_ang": 2.431, "bond_order": 0.9, "charge": 0.24, "angle_from_the_leaving_atom": 84}, {"atoms": "Ge2–O8", "group": "OH", "length_ang": 1.808, "bond_order": 0.74, "charge": -0.88, "hydrogen_bonds_accepted": 0, "angle_from_the_leaving_atom": 78}]}, {"point": "the products' complex", "molecules": "Ge₂H₅O₃⁻ + GeH₄O + 3 H₂O", "free_energy_at_25_C_kJ_per_mol": {"ωB97M-V": 6.8, "PBE0-D3(BJ)": 3.1, "r²SCAN-D4": 0.1, "LC-ωPBE-D3(BJ)": 7.7, "ωB97M-V in C-PCM": 3.6}, "energy_without_thermal_terms_by_ωB97M-V_kJ_per_mol": -60.3, "centre": "Ge2", "centre's_charge": 1.33, "centre's_neighbours": [{"atoms": "Ge2–O5", "group": "OH(Ge), which leaves", "length_ang": 3.553, "bond_order": 0, "charge": -0.88, "hydrogen_bonds_accepted": 1}, {"atoms": "Ge2–O1", "group": "O", "length_ang": 1.746, "bond_order": 0.92, "charge": -0.97, "hydrogen_bonds_accepted": 3}, {"atoms": "Ge2–O3", "group": "OH", "length_ang": 1.823, "bond_order": 0.71, "charge": -0.9, "hydrogen_bonds_accepted": 0}, {"atoms": "Ge2–Ge4", "group": "GeH₃", "length_ang": 2.442, "bond_order": 0.89, "charge": 0.2}, {"atoms": "Ge2–O8", "group": "OH", "length_ang": 1.824, "bond_order": 0.7, "charge": -0.93, "hydrogen_bonds_accepted": 0}], "imaginary_modes_counted_as_real_per_cm": ["9i"]}], "barrier": {"at_25_C_kJ_per_mol": {"ωB97M-V": 32.8, "PBE0-D3(BJ)": 36.6, "r²SCAN-D4": 27.2, "LC-ωPBE-D3(BJ)": 40.1, "ωB97M-V in C-PCM": 18.0}, "range_over_the_methods_kJ_per_mol": 22.1, "that_range_as_percent_of_ωB97M-V's_barrier": 67, "by_ωB97M-V_it_runs": "from the separate reactants to saddle 1", "its_parts_by_ωB97M-V_kJ_per_mol": {"energy_in_a_vacuum": -131.3, "the_continuum": 84.7, "zero_point_energy": 15.9, "thermal_enthalpy": -5.4, "minus_T_times_entropy": 68.8}, "the_same_rise_by_the_structures'_B3LYP-D4_kJ_per_mol": 38.1}, "rates": [{"celsius": 25, "barrier_by_ωB97M-V_kJ_per_mol": 32.8, "log10_of_the_rate_per_second_with_1_mol_per_L_of_etchant": {"ωB97M-V": 7.0, "PBE0-D3(BJ)": 6.4, "r²SCAN-D4": 8.0, "LC-ωPBE-D3(BJ)": 5.8, "ωB97M-V in C-PCM": 9.6}, "log10_of_the_dilute_rate_constant_from_the_separate_reactants_by_ωB97M-V_L_per_mol_s": 7.0}, {"celsius": 80, "barrier_by_ωB97M-V_kJ_per_mol": 45.2, "log10_of_the_rate_per_second_with_1_mol_per_L_of_etchant": {"ωB97M-V": 6.2, "PBE0-D3(BJ)": 5.6, "r²SCAN-D4": 7.0, "LC-ωPBE-D3(BJ)": 5.1, "ωB97M-V in C-PCM": 8.4}}], "net_reaction": {"about": "That bond's reaction with the neutral reagent, between separate molecules in the continuum with no explicit water, each at 1 mol/L but for water, which is pure. Against eight measured equilibria, ωB97M-V's net reactions are 28 kJ/mol (109%) too favourable for the four in which HF replaces a borate's OH, and 6 (47%) off on average for the rest.", "smiles": "O + [OH][Ge]([OH])([GeH3])[O][GeH3] >> [OH][GeH3] + [OH][Ge]([OH])([OH])[GeH3]", "free_energy_at_25_C_kJ_per_mol": {"ωB97M-V": -4.4, "PBE0-D3(BJ)": -4.1, "r²SCAN-D4": -5.1, "LC-ωPBE-D3(BJ)": -2.3, "CCSD(T)": -2.2, "ωB97M-V in C-PCM": -2.5}, "energy_without_thermal_terms_by_ωB97M-V_kJ_per_mol": 12.0}, "starts_in_the_search": 10139, "series": ["Ge–OGeH₃, with GeH₃ or OH on the centre, in which what changes is the number of OH groups on the centre", "Ge(GeH₃)(OH)₂–OGeH₃ with each etchant"], "structures_ang": {"the separate cluster": ["O -1.070 2.349 0.867", "Ge -0.307 0.720 0.735", "O -0.500 0.260 2.472", "Ge 1.981 0.668 -0.117", "O -1.492 -0.248 -0.196", "Ge -1.241 -1.731 -1.219", "H -1.032 2.835 0.029", "H -0.035 -0.566 2.680", "H 2.518 -0.761 0.043", "H 2.806 1.661 0.714", "H 1.949 1.080 -1.596", "H -1.263 -2.951 -0.283", "H 0.112 -1.588 -1.937", "H -2.427 -1.726 -2.193"], "the reactants' complex": ["O -0.671 -1.007 -1.183", "Ge 0.239 -1.025 0.299", "O -0.838 -0.694 1.733", "Ge 1.491 -3.050 0.833", "O 1.348 0.435 0.245", "Ge 2.729 0.828 1.356", "O -0.237 2.556 -0.495", "O -0.685 1.051 -2.793", "O -2.426 1.504 0.903", "O -3.217 -0.440 -0.912", "H 0.393 1.876 -0.151", "H -1.411 0.087 1.548", "H 2.232 -2.875 2.171", "H 0.521 -4.241 0.939", "H 2.515 -3.327 -0.282", "H 2.253 0.663 2.810", "H 3.884 -0.138 1.034", "H 3.084 2.285 1.025", "H -0.444 2.196 -1.389", "H 0.112 1.025 -3.344", "H -0.619 0.239 -2.188", "H -1.691 1.953 0.422", "H -2.820 0.901 0.229", "H -3.502 -0.109 -1.777", "H -2.241 -0.690 -1.033"], "saddle 1": ["O 1.281 0.364 -1.781", "Ge 0.054 -0.567 -0.832", "O 0.537 -0.714 0.915", "Ge -2.322 -0.373 -1.297", "O 0.623 -2.201 -1.408", "Ge 0.164 -3.783 -0.666", "O -0.313 1.872 -0.159", "O 2.924 0.675 1.443", "O -1.081 1.188 2.187", "O 1.840 3.110 0.582", "H 1.098 1.290 -1.535", "H -0.026 -0.135 1.480", "H -2.546 0.782 -2.288", "H -2.846 -1.688 -1.908", "H -3.064 -0.084 0.018", "H 0.182 -4.798 -1.821", "H 1.211 -4.135 0.407", "H -1.240 -3.650 -0.047", "H -0.933 2.368 -0.713", "H 2.142 0.110 1.257", "H 2.617 1.572 1.177", "H -1.993 0.866 2.139", "H -0.877 1.552 1.251", "H 1.606 3.697 1.316", "H 0.962 2.685 0.284"], "intermediate 1": ["O 0.707 2.696 -1.593", "Ge 0.457 0.928 -0.858", "O -1.311 1.101 -1.363", "Ge 1.255 1.537 1.370", "O -0.010 -0.917 -0.330", "Ge -1.020 -2.028 -1.337", "O 1.636 0.269 -2.105", "O -2.907 0.922 0.917", "O -1.212 -1.025 2.081", "O 2.192 -2.156 0.613", "H 1.639 2.952 -1.546", "H -1.428 1.968 -1.782", "H 1.564 0.329 2.277", "H 0.195 2.411 2.073", "H 2.541 2.380 1.227", "H -0.798 -1.717 -2.829", "H -2.500 -1.847 -0.948", "H -0.544 -3.456 -1.001", "H 1.755 -0.681 -1.957", "H -2.386 1.013 0.086", "H -2.389 0.269 1.434", "H -0.602 -0.679 2.749", "H -0.700 -0.986 1.225", "H 2.489 -1.583 1.335", "H 1.380 -1.700 0.263"], "saddle 2": ["O -1.567 1.279 0.207", "Ge 0.204 1.590 -0.067", "O 0.158 3.420 0.202", "Ge 0.996 1.269 -2.344", "O 0.390 -0.852 0.070", "Ge 1.753 -1.894 -0.412", "O -0.519 -1.661 2.409", "O 1.190 1.358 1.430", "O -2.133 0.568 2.848", "O -1.936 -1.261 -0.966", "H -1.841 0.431 -0.210", "H -0.274 3.865 -0.542", "H 0.064 0.275 -3.054", "H 2.428 0.713 -2.317", "H 0.979 2.622 -3.083", "H 1.660 -2.221 -1.922", "H 3.093 -1.174 -0.127", "H 1.696 -3.209 0.402", "H -1.019 -2.473 2.239", "H -0.177 -1.369 1.503", "H 1.294 0.395 1.515", "H -1.992 0.938 1.948", "H -1.604 -0.262 2.812", "H -0.981 -1.207 -0.620", "H -1.863 -1.141 -1.924"], "the products' complex": ["O 0.470 0.911 0.847", "Ge -0.758 1.419 -0.285", "O -0.743 3.241 -0.228", "Ge -0.567 0.534 -2.553", "O 0.249 -1.679 1.133", "Ge 1.420 -2.540 0.045", "O 0.281 1.785 3.328", "O -2.408 1.045 0.397", "O -2.330 -1.776 0.279", "O 2.973 0.999 -0.002", "H 0.358 -0.672 1.051", "H -1.311 3.630 -0.912", "H 0.910 0.469 -2.977", "H -1.341 1.438 -3.531", "H -1.174 -0.881 -2.585", "H 1.139 -2.124 -1.410", "H 2.851 -2.148 0.463", "H 1.143 -4.031 0.280", "H 0.327 1.457 2.377", "H -0.602 1.528 3.631", "H -2.527 0.068 0.392", "H -2.272 -1.915 -0.679", "H -1.385 -1.800 0.588", "H 3.279 0.082 0.044", "H 2.017 0.962 0.310"]}, "run_times": ["search by a learned potential (OrbMol-v2) plus a model of solvation (25 atoms): 648 s on 32 vCPUs (AMD EPYC).", "convergence of saddles, with the descents to their ends, by B3LYP-D4 in C-PCM water, in PySCF, 2 runs (25 atoms): 707 to 806 s each on 8 vCPUs (AMD EPYC).", "relaxation of the lowest candidates by B3LYP-D4 in C-PCM water, in PySCF, 4 runs (14 to 25 atoms): 228 to 624 s each on 8 vCPUs (AMD EPYC, Intel Xeon).", "vibrations by B3LYP-D4 in C-PCM water, in PySCF, 6 runs (14 to 25 atoms): 234 to 1,266 s each on 16 vCPUs (AMD EPYC, Intel Xeon).", "search by a learned potential (OrbMol-v2) plus a model of solvation, 3 runs (11 to 14 atoms): 93 to 298 s each on 16 vCPUs (AMD EPYC, Intel Xeon).", "relaxation of the lowest candidates by B3LYP-D4 in C-PCM water, in PySCF, 4 runs (3 to 11 atoms): 17 to 139 s each on 4 vCPUs (AMD EPYC).", "vibrations by B3LYP-D4 in C-PCM water, in PySCF, 4 runs (3 to 11 atoms): 7 to 210 s each on 4 vCPUs (AMD EPYC).", "search by a learned potential (OrbMol-v2) plus a model of solvation, 2 runs (3 to 6 atoms): 10 to 14 s each on 4 vCPUs (AMD EPYC).", "def2-TZVPD single points in PySCF, in four functionals in SMD water, and in ωB97M-V also in C-PCM and a vacuum, 10 runs (3 to 25 atoms): 18 to 1,247 s each on 4 vCPUs (AMD EPYC)."]}